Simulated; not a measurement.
{"formula": "Rb3AsCl6", "space_group": "P2_1/c", "property": "Bader charges", "method": {"name": "r²SCAN+rVV10, with Bader's analysis of the density", "program": "our DFT code", "known_error": "In our tests on over 100 crystals, our DFT code's and VASP's mean charges of an element differed by 0.01 e in the median, and by about 0.3 e at most, in perchlorates, where our DFT code's match a calculation with all the electrons."}, "notes": ["A Bader charge is not an oxidation state: in a salt it's usually smaller, and in an alloy it also counts how the atoms share the space.", "Our own script averages the atoms' charges, and gives any maximum of the density on a bond between two like atoms of a non-metal or metalloid to those atoms.", "The remaining notes are on the crystal's structure and ground state.", "The gap of a halide in r²SCAN+rVV10 is typically 25 to 35% too narrow, by our tests."], "caution": "The crystal's structure or ground state is in some doubt; see the notes after the results.", "values": {"mean_charges_e": {"Rb": 0.87, "As": 1.38, "Cl": -0.66}, "mean_basin_volumes_Å3": {"Rb": 28.3, "As": 13.9, "Cl": 34.9}}, "structure": {"cell": {"a": 7.333, "b": 7.978, "c": 13.042, "beta": 124.62}, "sites": [["Rb", "2a", 0, 0, 0], ["Rb", "4e", 0.2828, 0.081, 0.7524], ["As", "2d", 0.5, 0, 0.5], ["Cl", "4e", 0.1734, 0.034, 0.2802], ["Cl", "4e", 0.2645, 0.6627, 0.0479], ["Cl", "4e", 0.4034, 0.2292, 0.0578]], "relaxed_in": "r²SCAN+rVV10", "starting_structure": "a calculated one from the Alexandria database"}, "ground_state": {"method": "r²SCAN+rVV10", "program": "our DFT code", "energy_above_hull_meV_per_atom": 40, "magnetic_order": "none"}, "notes_on_the_results": {"notes": ["The remaining notes are on the crystal's structure and ground state.", "Learned potentials relaxed some other structures of this formula and put them higher, and DFT didn't calculate them, so one may still be lower."]}, "run_times": {"this_property": ["Our DFT code, r²SCAN+rVV10 single point with Bader charges (20 atoms, 72 k-points): 18 s on 16 vCPUs (Intel Xeon)."]}}